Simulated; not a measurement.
{"formula": "Ru2SnSi", "space_group": "P4/mmm", "property": "relaxed structure and formation energy", "method": {"name": "r²SCAN", "program": "dft", "known_error": "On alloys and other crystals with few anions or none in our tests, it missed measured formation enthalpies by 0.05 eV per atom and volumes by 1.5% on average. Its competing phases and elements may have used any of our builds. Put on one zero, their energies agreed within 0.13 meV per atom in nine of ten, but about one magnetic run in fifty ended in another state."}, "notes": ["A learned potential took the relaxation's first steps, and DFT finished it. No distortion of lower symmetry was looked for, except any that an order of spins or orbitals brings, so the crystal may be unstable against one.", "The values with spin–orbit coupling rest on a further run, with no atom moved. All the others leave it out.", "The hull is built from a list of measured and predicted phases of these elements, in the same method. Most of those were relaxed by a learned potential and then loosely by DFT, which in a few left the potential's cell as it was.", "In our tests the cohesive energies of 22 transition metals missed by 0.4 eV per atom on average, and a compound carries its elements' errors in proportion.", "The states at the Fermi level are averaged over about 0.1 eV.", "The formation energy is relative to hcp Ru, grey Sn and diamond Si.", "Our list of phases has no other structure of this formula, so none was compared.", "r²SCAN puts grey tin, the reference for Sn, about 0.1 eV per atom too far below white tin, the metal (against the real difference in Mehl et al., arXiv:2010.07168). So a metal's formation energy can be about 0.1 eV too high for each Sn atom, as our fit to measured intermetallics also finds, with a wide scatter. That changes its energy above the hull only where elemental Sn is a competing phase."], "values": {"formation_energy_eV_per_atom": -0.291, "energy_above_hull_meV_per_atom": 102, "cohesive_energy_eV_per_atom": 5.42, "band_gap_eV": 0.0, "states_at_fermi_level_per_eV_per_atom": 0.28, "unenhanced_sommerfeld_coefficient_mJ_per_K2_per_mol_of_atoms": 0.66, "density_g_per_cm3": 10.02, "volume_Å3_per_atom": 14.46, "magnetic_order": "none", "formation_energy_with_spin_orbit_eV_per_atom": -0.287, "band_gap_with_spin_orbit_eV": 0.0, "states_at_fermi_level_with_spin_orbit_per_eV_per_atom": 0.28, "dimensions_of_bonding": 3, "is_polar": false, "nearest_neighbours_Å": {"Ru–Si": 2.54, "Ru–Sn": 2.79}, "neighbours": {"Ru": "4 Si at 2.54 Å, 4 Sn at 2.79 Å and 5 Ru (1 at 2.79 and 4 at 3.00 Å)", "Sn": "8 Ru at 2.79 Å and 4 Sn at 3.00 Å", "Si": "8 Ru at 2.54 Å [cube]"}, "shortest_distances_of_other_pairs_Å": {"Si–Si": 3.0, "Sn–Si": 3.21}, "lowest_mixture_of_other_formulas": [{"formula": "RuSi", "space_group": "P2_13", "share_of_atoms": 0.5, "formation_energy_eV_per_atom": -0.66, "structure_is_from": "the Materials Project"}, {"formula": "Ru2Sn3", "space_group": "P-4c2", "share_of_atoms": 0.417, "formation_energy_eV_per_atom": -0.151, "structure_is_from": "the Materials Project"}, {"formula": "Ru", "share_of_atoms": 0.083}], "energy_above_that_mixture_meV_per_atom": 102}, "structure": {"cell": {"a": 3.003, "c": 6.414}, "sites": [["Ru", "2g", 0, 0, 0.2824], ["Sn", "1c", 0.5, 0.5, 0], ["Si", "1d", 0.5, 0.5, 0.5]], "relaxed_in": "r²SCAN", "before_relaxation": {"source": "a calculated one from the Alexandria database", "space_group": "P4/mmm", "cell": {"a": 3.036, "c": 6.434}, "sites": [["Ru", "2g", 0, 0, 0.2814], ["Sn", "1c", 0.5, 0.5, 0], ["Si", "1d", 0.5, 0.5, 0.5]]}}, "notes_on_the_results": {"notes": ["No lower state came from starting with parallel spins.", "Its electrons could fill whole bands, but these overlap the next by at least 1.65 eV."]}, "run_times": {"relaxation_and_ground_state": ["The learned potential PET-MAD, first guess at the structure, which DFT may not use (4 atoms): 14 s on 4 vCPUs (Intel Xeon).", "r²SCAN single point, 4 runs (4 atoms): from 5 s (144 k-points, spin-polarised) to 10 s (576 k-points, spin-polarised, light settings) on 4 vCPUs (Intel Xeon), summing to 31 s.", "r²SCAN relaxation (4 atoms, 648 k-points, 6 steps): 14 s on 4 vCPUs (Intel Xeon).", "r²SCAN relaxation (4 atoms, 3,584 k-points, 6 steps): 9 s on 16 vCPUs (Intel Xeon).", "r²SCAN single point with band energies (4 atoms, 726 k-points, bands at 325 k-points): 13 s on 4 vCPUs (Intel Xeon).", "r²SCAN single point with density of states (4 atoms, 2,744 k-points): 19 s on 4 vCPUs (Intel Xeon).", "r²SCAN+SOC single point with density of states (4 atoms, 2,744 k-points): 14 s on 16 vCPUs (Intel Xeon).", "Together these used 12 vCPU-minutes."]}}